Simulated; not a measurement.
{"material": "amorphous SiO₂/largely crystalline HfO₂ with an oxide layer of 50% Ga and 50% V", "family": "dipole layers between amorphous silica and largely crystalline hafnia", "design": {"dopant": "V", "codopant": "Ga", "share": 50}, "added_cations_1e14_per_cm2": {"Ga": 3.63, "V": 3.63}, "method": "Learned potentials made this structure. NEP89 quenched the two films, and PET-MAD relaxed them, and then, with every mass set to 25 u, melted the middle of the stack at 5000 K, held it at 3200 K for 4.5 ps, cooled it to 1400 K in 9 ps and then to 100 K, and relaxed it. r²SCAN in our DFT code at 500 eV (PAW, Γ point, dipole correction) then relaxed it for up to 12 steps, towards 0.12 eV/Å. Atoms tagged 0 stayed where the potentials put them, and those tagged 2 moved as one body. The undoped stacks' and crystalline oxides' values were calculated beforehand in our DFT code, with the same PAW files. A threshold shift is the vacuum step of a blank, which is the same stack with a layer of HfO₂, less this stack's.", "check_against_measurements": {"summary": "This method missed its check against measured shifts twice. At first, against the stack with no layer, only three of La, Al, Y, Mg and Sc had the right sign, where four were asked. The blank was brought in after that, and Ti, Ta, Sr and three lanthanides were tried, the last with Y standing in for them in the melt. Differences between layers were then 0.32 V off (root mean square), where 0.25 was allowed and predicting no change gives 0.44. Against the blank, ten of the 11 shifts were too negative, and two of the three measured as positive weren't reproduced. The most negative shift was about twice the largest reported for it, and for the four new elements with negative measured shifts, differences were no better than predicting none. So the check supports a large change's direction, and not its size. Most measured doses are unknown, and two values are inferred from abstracts. The other elements, and the gap, thickness and energy, are unchecked.", "properties": {"threshold shift": {"bar": "missed, with differences between layers 0.32 V off, where 0.25 was allowed and predicting no change gives 0.44, and two of three measured positive shifts not reproduced", "least_change_taken_as_resolved": "0.75 V"}}}, "limits": "There is no silicon channel, gate metal or fixed charge, and the layer was put at the interface by hand. The potentials have no explicit long-range electrostatics. PET-MAD's energies favour large dipoles more than r²SCAN's do, so it probably exaggerates differences between layers. The slab's free faces can set its gap. The melt's height is fixed by an assumed volume for each oxide, which the added thickness mostly repeats.", "zero_of_the_shifts": "The blank only adds HfO₂ to HfO₂, which should shift nothing, yet its vacuum step lies 0.26 ± 0.05 V from that of the stack with no layer, for an unknown cause. So the zero of these shifts is unsure by about that much, and those from the blank were mostly more negative than the measured ones. This layer's mean shift is negative from the blank and positive from the stack with no layer, so the calculation doesn't show which way it moves a threshold.", "cells": 124, "threshold_shift_V": {"mean": -0.063, "standard_error": 0.073}, "added_thickness_angstrom": {"mean": 2.847, "standard_error": 0.022}, "slab_gap_r2SCAN_plus_HSE06_opening_eV": {"mean": 3.212, "standard_error": 0.04}, "energy_per_cation_from_crystalline_oxide_eV": {"mean": 0.064, "standard_error": 0.034}, "single_cells_shifts_V": [0.12, 1.35, 0.23, 1.13, 0.18, 0.49, -0.16, -0.78, -1.64, 0.05, -1.46, -1.1, -0.14, -0.06, 0.28, -0.06, -0.37, -1.07, 0.47, 0.5, -1.41, 0.01, -0.18, 0.75, -0.14, -1.01, -0.94, 0.08, 0.01, 0.28, 0.35, 0.21, 0.5, 0.66, 0.46, -0.44, -0.73, -0.63, 0.35, 0.24, 1.59, 0.22, -0.81, 0.52, -1.29, 1.2, 1.15, 0.54, -0.01, 1.47, 0.09, -0.36, -0.29, -0.8, -1.08, 0.52, 1.22, -1.12, 0.23, -0.56, 0.41, 0.01, -0.36, -0.17, 0.38, 0.14, -0.2, -0.1, 2.12, 0.42, 0.01, -0.16, -0.17, -0.42, -2.21, -0.36, -1.08, -0.33, 1.46, -0.27, -0.82, 0.19, -1.19, -0.29, 0.63, -0.93, -0.71, 0.96, 0.78, -0.37, 0.34, 0.83, -0.15, -1.22, -0.11, -0.2, -0.97, -0.88, -2.3, -0.06, -0.58, 0.38, -0.67, 0.83, 1.13, -0.11, -0.91, -0.34, -0.16, 0.05, -0.24, 1.85, -0.5, -0.71, -1.01, -1.49, 0.04, 1.15, 1.37, -0.83, -0.44, 1.23, 0.18, 0.53], "report": "Means over 124 cells, each ± its standard error. Learned potentials melted, quenched and relaxed them, and r²SCAN relaxed their middles further.\nLeft out: 4 because the gap was under 0.2 eV.\nThreshold shift from the blank: −0.06 ± 0.07 V. Single cells scatter by 0.81 V, with quartiles of −0.59, −0.08 and +0.41 V.\nThat is a dipole of −0.02 ± 0.03 D for each added cation, counted positive where the hafnia's side is positive.\nFrom the stack with no layer, the shift would be +0.22 ± 0.08 V. The check against measurements didn't settle which zero is better. The two zeros give opposite signs here.\nFormal ionic charges on the same atoms, with no electronic screening, would give −0.72 ± 0.31 V from the blank.\nIn 4 of the cells, HSE06 at fixed atoms moves the shift by +0.01 ± 0.02 V. That isn't included.\nNo measured shift was compared for Ga.\nNo measured shift was compared for V.\nGa: effective coordination number 4.0, with Ga–O bonds of 1.86 Å. Of its oxygens, 31% also bind Si and 52% Hf. Its depths have a standard deviation of 2.2 Å.\nV: effective coordination number 3.9, with V–O bonds of 1.72 Å. Of its oxygens, 17% also bind Si and 56% Hf. Its depths have a standard deviation of 1.7 Å.\nAgainst the stack with no layer, Si–O–Si bridges change by −0.5 ± 0.2 a cell, and oxygens on just one Si by +1.1 ± 0.4. Against the blank, whose HfO₂ itself opens about two bridges, they change by +1.5 ± 0.2 and −3.0 ± 0.4.\nThickness added to the stack with no layer: +2.85 ± 0.02 Å. The melt was held 2.71 Å taller, by an assumed 37.4 Å³ for each added cation with its oxygen, so this thickness mostly repeats an input.\nGap of the whole slab: 3.21 ± 0.04 eV, against 5.10 in the blank. It is r²SCAN's mean of 1.99 eV, plus the 1.22 eV that HSE06 adds in 4 of the cells.\nIn r²SCAN the highest filled state lies 95% on O, with 40% in the two unmelted outer layers. In r²SCAN the lowest empty state lies 71% on V, 26% on O, with 0% in the two unmelted outer layers. A state's shares are as our DFT code divides it among the atoms, and another division would give other shares.\nEnergy to take in a cation from Ga₂O₃ (space group 12, relaxed in r²SCAN in VASP) and V₂O₅ (space group 59, relaxed in r²SCAN in VASP): +0.06 ± 0.03 eV. It includes what the fast quench leaves in the glass.\nr²SCAN's root mean square force on the melted atoms was 0.17 eV/Å before it relaxed them. The largest force left in a cell has a median of 0.09 eV/Å, and is at most 2.03.", "run_times": ["melt and quench of 2 cells with the learned potential PET-MAD, 64 runs (168 atoms): 2,579 to 6,578 s each on 4 vCPUs (AMD EPYC, Intel Xeon).", "r²SCAN relaxation in our DFT code, 128 runs (168 atoms): 126 to 1,663 s each on 16 vCPUs (AMD EPYC, Intel Xeon).", "HSE06 single point in our DFT code, 4 runs (168 atoms): 616 to 1,709 s each on 16 vCPUs (AMD EPYC, Intel Xeon)."]}